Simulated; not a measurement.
{"formula": "CsSbPoO6", "space_group": "Imma", "property": "refractive index and optical absorption", "method": {"name": "r²SCAN by independent particles, moved to HSE06's gap, without excitons, local fields, phonons or spin–orbit coupling", "program": "dft", "known_error": "In our tests on 54 crystals with direct gaps over 1.2 eV, it missed the refractive index measured below the gap by 3% on average, while Abbe numbers were about a quarter too high, and absorption near the edge was often only half the measured."}, "notes": ["The onsets share the error of HSE06's gap. In our tests on 31 oxides and halides of Zn, Cd, Ga, In, Ge, Sn or Sb, HSE06's gap was nearly always narrower than the measured one, by 0.55 eV on average.", "The remaining notes are on the crystal's structure and ground state.", "Rough estimates, from structures that learned potentials relaxed, put some other structures of this formula higher, and DFT didn't calculate them.", "Nearly all the compounds of Po from which the hull is built are copies of like elements' compounds, so a missing competing phase is likelier than usual.", "Without spin–orbit coupling, the gap in r²SCAN of a compound of Pb, Bi or Po can be far wider than the real one, as it is in PbTe and Bi₂Te₃."], "caution": "Some of these results are doubtful; see the notes after them.", "structure": {"cell": {"a": 7.326, "b": 7.551, "c": 10.5}, "sites": [["Cs", "4e", 0, 0.25, 0.6143], ["Sb", "4c", 0.25, 0.25, 0.25], ["Po", "4a", 0, 0, 0], ["O", "4e", 0, 0.25, 0.3131], ["O", "4e", 0, 0.25, 0.9194], ["O", "16j", 0.2051, 0.0583, 0.1235]], "relaxed_in": "r²SCAN", "starting_structure": "a guess, made by putting other elements into another crystal's structure, with its cell estimated from like compounds, by learned potentials and a fit to DFT's volumes"}, "values": {"refractive_index_at_long_wavelengths": 2.1, "electronic_permittivity": 4.39, "refractive_index_at_589_nm": 2.44, "refractive_index_at_589_nm_by_polarisation": {"along a": 2.51, "along b": 2.37, "along c": 2.45}, "birefringence_at_long_wavelengths": 0.097, "birefringence_at_589_nm": 0.139, "abbe_number": null, "onset_of_direct_absorption_at_1_per_μm_eV": 1.98, "onset_above_band_gap_eV": 0.83, "onset_of_direct_absorption_at_10_per_μm_eV": 2.44, "direct_absorption_at_589_nm_per_μm": 3.1, "efficiency_of_an_ideal_solar_cell_0.5_μm_thick_by_direct_absorption_percent": 12.8}, "ground_state": {"method": "r²SCAN", "program": "dft", "energy_above_hull_meV_per_atom": 26, "magnetic_order": "none"}, "notes_on_the_results": {"notes": ["Every transition is moved up by 0.83 eV, which makes the least direct gap 1.32 eV, as in HSE06. The band gap in HSE06 is 1.16 eV, and without phonons nothing is absorbed between the two.", "The transition across r²SCAN's least direct gap, at Γ, is forbidden or nearly so: its Kane energy 2|p|²/m is under 0.01 eV. The first transition at that point whose mean Kane energy is 1 eV or more lies 0.92 eV higher.", "Direct absorption that is under 1 per μm, but can still matter in a thick piece, begins at the least direct gap of 1.32 eV.", "Some polarisation reaches 1 per μm at 1.94 eV, and at 2.09 eV all of them do, a spread of 0.15 eV. By axis, it is first reached at 1.97 eV along a, 1.94 eV along b and 2.09 eV along c.", "Up to 8 eV, the mean ε₂, smoothed by 0.1 eV, has peaks of 2.3 at 3.1 eV and 2.9 at 7.1 eV.", "Light of 589 nm lies above the direct gap, so the index there is the real part of a complex one, which we haven't tested and which can change fast with the wavelength. The mean index rises by 0.0120 from 656 to 486 nm, for an Abbe number of 120.8, which doesn't count, since the crystal absorbs at or near those wavelengths.", "Sunlight (AM1.5G) offers 42.1 mA/cm² above the band gap of 1.16 eV, of which a film 500 nm thick on a mirror, with no reflection at its front, absorbs 16.6 by direct transitions. With only the radiative loss of a perfect absorber with that gap, a film's efficiency would be 12.8%. That is as uncertain as the absorption near the edge.", "The shift exceeds the gap that it corrects, so the strength of the absorption near the edge is uncertain. If p, d or f levels of Sb and Po form a band edge, spin–orbit coupling mixes them, which can brighten a weak or forbidden transition, though not one that parity forbids, and can shrink the spread between polarisations."]}, "run_times": {"this_property": ["HSE06 single point with band energies (18 atoms, 4×4×4 k-mesh, bands at 1 k-point): 50 s on 16 vCPUs (Intel Xeon).", "r²SCAN single point with independent-particle optics, 2 runs (18 atoms, 5×5×5 k-mesh): 56 s (1 k-point for the optics, 22 empty bands) and 20 min (60 empty bands, k·p interpolation between the k-points) on 4 vCPUs (Intel Xeon).", "Together these used 97 vCPU-minutes."]}}